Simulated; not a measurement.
{"formula": "CaScAg6", "space_group": "C2/m", "property": "orbital make-up of the electronic states", "method": {"name": "r²SCAN, with Löwdin's projections of the states", "program": "our DFT code", "known_error": "In our tests on 61 crystals, our DFT code and VASP agreed within 0.05 eV on a centre and 1 point on a share nine times in ten, but another choice of orbitals often changes a share by 10 to 60% of itself, and typically moves a centre by 0.1 eV, or by 0.3 for an early metal's d and 0.7 for a metal's p."}, "notes": ["Our DFT code projects the states on free atoms' orbitals, made orthogonal by Löwdin's method, and our own script averages over energy, so counts and shares are approximate.", "A shell's centre is the mean energy of the middle 80% of its filled states, over all its element's atoms, and its marks are the means around their 10% and 90% points. Its count includes its share of the bonds, so a formally empty shell has one too.", "Energies are from the Fermi level, and states are counted down to −12 eV, or −17 for Sc 3d. A shell may have gaps between its marks, so its centre is a mean and needn't be a level. Weight in a distant band can pull a mark far out, and the centre too.", "Densities of states are of both spins, and are converged to about 5%, except beside narrow peaks and in dips. Those at the Fermi level are averaged over about 0.1 eV, so beside a steep edge they take in its tail.", "The empty d shell of Ca is projected on for the shares, and not for the counts.", "The d shells of Ca and Sc are wide enough to take in part of the neighbours' states, so their weight in the filled states and at the Fermi level can be too high."], "caution": "Some of these results are doubtful; see the notes after them.", "structure": {"cell": {"a": 9.426, "b": 4.229, "c": 8.608, "beta": 116.78}, "sites": [["Ca", "2a", 0, 0, 0], ["Sc", "2c", 0, 0, 0.5], ["Ag", "4i", 0.2427, 0, 0.8619], ["Ag", "4i", 0.2524, 0, 0.3825], ["Ag", "4i", 0.498, 0, 0.2599]], "relaxed_in": "r²SCAN", "starting_structure": "a calculated one from the Alexandria database"}, "values": {"filled_shells": {"Sc 3d": {"electrons_per_atom": 1.9, "centre_eV": -2.03, "lower_mark_eV": -5.8, "upper_mark_eV": -0.2}, "Ag 4d": {"electrons_per_atom": 9.8, "centre_eV": -5.04, "lower_mark_eV": -6.0, "upper_mark_eV": -4.0}}, "states_at_the_fermi_level_per_eV_per_atom": 0.47, "mean_states_per_eV_per_atom_in_ranges_from_the_fermi_level": {"−1.5 to 0 eV": 0.36, "−0.3 to 0 eV": 0.49, "0 to 0.3 eV": 0.42, "0 to 1.5 eV": 0.54}, "shares_at_the_fermi_level_percent": {"Sc 3d": 29, "Ca 3d": 13, "Ag 4d": 6, "the rest": 51}, "states_at_the_fermi_level_per_eV_per_atom_of_its_element": {"Ca 3d": 0.5, "Sc 3d": 1.09, "Ag 4d": 0.038}}, "ground_state": {"method": "r²SCAN", "program": "our DFT code", "energy_above_hull_meV_per_atom": 67, "magnetic_order": "none"}, "notes_on_the_results": {"notes": ["Within 1.5 eV of the Fermi level the density of states, per eV and atom and averaged over about 0.1 eV, is highest (0.89) at the upper end of that range. Within 1.5 eV of the Fermi level it is lowest (0.24) at the lower end of that range.", "The rest of the states lies in shells that aren't named, such as most elements' outer s, or in no orbital, as between the atoms. At the Fermi level it is so large that the named shells are a poor description. Most metals' empty p shells aren't projected on, so their neighbours' counts and shares take in part of that weight."]}, "run_times": {"this_property": ["Our DFT code, r²SCAN single point with density of states, 2 runs (8 atoms, 10×10×10 k-mesh, 18×18×18 k-mesh for the density of states): 2.2 to 2.8 min each on 16 vCPUs (Intel Xeon).", "Of these, the runs added for the analysis of the shells (methods run: r²SCAN) used 36 vCPU-minutes.", "Of these, the runs added for the analysis of the Fermi level (methods run: r²SCAN) used 45 vCPU-minutes.", "A calculation may also rest on runs that weren't added for it."]}}